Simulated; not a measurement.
{"formula": "KPbInBr6", "space_group": "P-31c", "property": "Bader charges", "method": {"name": "r²SCAN+rVV10, with Bader's analysis of the density", "program": "our DFT code", "known_error": "In our tests on over 100 crystals, our DFT code's and VASP's mean charges of an element differed by 0.01 e in the median, and by about 0.3 e at most, in perchlorates, where our DFT code's match a calculation with all the electrons."}, "notes": ["A Bader charge is not an oxidation state: in a salt it's usually smaller, and in an alloy it also counts how the atoms share the space.", "Our own script averages the atoms' charges, and gives any maximum of the density on a bond between two like atoms of a non-metal or metalloid to those atoms.", "The values leave out spin–orbit coupling.", "The remaining notes are on the crystal's structure and ground state.", "Without spin–orbit coupling, the gap in r²SCAN+rVV10 of a halide of Tl or Pb is typically about 10% too narrow."], "structure": {"cell": {"a": 7.445, "c": 13.288}, "sites": [["K", "2b", 0, 0, 0], ["Pb", "2c", "1/3", "2/3", 0.25], ["In", "2d", "2/3", "1/3", 0.25], ["Br", "12i", 0.0341, 0.3823, 0.6305]], "relaxed_in": "r²SCAN+rVV10", "starting_structure": "a calculated one from the Alexandria database"}, "values": {"mean_charges_e": {"K": 0.86, "Pb": 1.21, "In": 1.55, "Br": -0.6}, "mean_basin_volumes_Å3": {"K": 22.2, "Pb": 25.7, "In": 15.2, "Br": 41.4}}, "ground_state": {"method": "r²SCAN+rVV10", "program": "our DFT code", "energy_above_hull_meV_per_atom": 32, "magnetic_order": "none"}, "notes_on_the_results": {"notes": ["The basins leave out 2% of the cell, where the density is under 0.001 electrons per bohr³."]}, "run_times": {"this_property": ["Our DFT code, r²SCAN+rVV10 single point with Bader charges (18 atoms, 75 k-points): 10 s on 16 vCPUs (AMD EPYC)."]}}